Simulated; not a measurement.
{"formula": "LiZnAsO4·H2O", "space_group": "Pna2_1", "property": "band gap", "method": {"name": "HSE06, without phonons or spin–orbit coupling, but for the values that name the coupling", "program": "dft"}, "notes": ["Coordinates of k are in the reciprocal axes of the conventional cell."], "structure": {"cell": {"a": 11.032, "b": 8.221, "c": 5.098}, "sites": [["Li", "4a", 0.1827, 0.1737, 0], ["Zn", "4a", 0.1222, 0.3685, 0.499], ["H", "4a", 0.0167, 0.9609, 0.3431], ["H", "4a", 0.035, 0.8312, 0.5677], ["As", "4a", 0.1674, 0.5828, 0.9945], ["O", "4a", 0.0182, 0.0838, 1.0028], ["O", "4a", 0.0418, 0.6842, 0.9034], ["O", "4a", 0.1639, 0.3923, 0.867], ["O", "4a", 0.183, 0.5665, 0.3239], ["O", "4a", 0.2115, 0.1803, 0.3694]], "relaxed_in": "r²SCAN", "starting_structure": "a measured one from the Crystallography Open Database"}, "values": {"band_gap_eV": 5.36, "gap_type": "indirect", "valence_top_at": "zone-boundary point k = (0, 0.5, 0)", "conduction_bottom_at": "Γ", "least_direct_gap_eV": 5.46, "least_direct_gap_at": "Γ", "band_gap_with_spin_orbit_eV": 5.36}, "ground_state": {"method": "r²SCAN", "program": "dft", "energy_above_hull_meV_per_atom": 15, "band_gap_eV": 4.01, "magnetic_order": "none"}, "notes_on_the_results": {"notes": ["Spin–orbit coupling doesn't change the gap in r²SCAN on this structure, and so is taken not to change HSE06's."], "on_the_method": {"known_error": "In our tests on crystals other than halides to which it gave 4 to 6 eV, HSE06 missed 14 measured band gaps by 0.4 eV on average, nearly always too narrow, and 28 edges of absorption by as much, either way."}}, "run_times": {"this_property": ["HSE06 single point with band energies (40 atoms, 18 k-points, bands at 6 k-points): 69 s on 16 vCPUs (AMD EPYC).", "r²SCAN+SOC single point with band energies (40 atoms, 24 k-points, with a search for the band edges over many further k-points): 2.6 min on 16 vCPUs (AMD EPYC).", "Together these used 61 vCPU-minutes.", "Of these, the runs added for a study of the band edges with spin–orbit coupling (methods run: r²SCAN+SOC) used 42 vCPU-minutes.", "A calculation may also rest on runs that weren't added for it."]}}